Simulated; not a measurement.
{"formula": "TaV4W", "space_group": "F-43m", "property": "plasma frequency and Fermi velocity", "method": {"name": "r²SCAN", "program": "The DFT code and BoltzTraP2 26.3.1", "known_error": "In our tests on 28 metals, its plasma frequencies missed the measured ones by 13% in the median and were mostly too high, most of all in the magnets Fe and FeSn, at 1.7 and 2.6 times the measured."}, "notes": ["BoltzTraP2 interpolated the bands from 84 irreducible k-points. The sums over the Fermi surface are at 300 K, without spin–orbit coupling. The plasma frequency is Drude's, unscreened. All electrons are taken to have one mean free path λ, which isn't calculated. Correlations that make electrons heavier are left out."], "structure": {"cell": {"a": 7.029}, "sites": [["Ta", "4a", 0, 0, 0], ["V", "16e", 0.625, 0.625, 0.625], ["W", "4c", 0.25, 0.25, 0.25]], "relaxed_in": "r²SCAN", "starting_structure": "a calculated one from the Open Quantum Materials Database"}, "values": {"plasma_frequency_eV": 3.4, "rms_fermi_velocity_1e5_m_per_s": 5.45, "resistivity_times_mean_free_path_1e-16_ohm_m2": 24.0}, "ground_state": {"method": "r²SCAN", "program": "dft", "energy_above_hull_meV_per_atom": 0, "magnetic_order": "none"}, "notes_on_the_results": {"notes": ["On their own k-mesh, these sums have 0.22 states per eV and atom at the Fermi level."]}, "run_times": {"this_property": ["r²SCAN single point with band energies, 3 runs (6 atoms, 8×8×8 k-mesh): from 10 s (bands at 45 k-points) to 25 s (bands at 320 k-points) on 4 vCPUs (AMD EPYC), summing to 47 s.", "BoltzTraP2, band interpolation and Boltzmann transport, 2 runs (6 atoms): 7 s (6 bands, 45 irreducible k-points) and 7 s (5 bands, 84 irreducible k-points) on 4 vCPUs (AMD EPYC).", "Together these used 4.1 vCPU-minutes."]}}